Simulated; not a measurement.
{"formula": "Sb2S3", "space_group": "Pnma", "property": "a calculation that gave no result", "of": {"calculation": "band gap's change with temperature"}, "method": {"name": "the non-adiabatic theory of Allen, Heine and Cardona, with r²SCAN's electrons and harmonic phonons from displaced atoms in a supercell", "program": "VASP 6.6.1, and our DFT code for the ground state and the response to a field"}, "notes": ["The remaining notes are on the crystal's structure and ground state.", "The gap in r²SCAN+rVV10 is typically 20 to 30% too narrow, by our tests."], "caution": "The crystal's structure or ground state is in some doubt; see the notes after the results.", "structure": {"cell": {"a": 11.472, "b": 3.841, "c": 11.215}, "sites": [["Sb", "4c", 0.029, 0.25, 0.1734], ["Sb", "4c", 0.3525, 0.25, 0.9652], ["S", "4c", 0.0496, 0.25, 0.6224], ["S", "4c", 0.2048, 0.25, 0.3092], ["S", "4c", 0.376, 0.25, 0.5607]], "relaxed_in": "r²SCAN+rVV10", "starting_structure": "a measured one from the Crystallography Open Database"}, "ground_state": {"method": "r²SCAN+rVV10", "program": "our DFT code", "energy_above_hull_meV_per_atom": 0, "magnetic_order": "none"}, "notes_on_the_results": {"notes": ["In r²SCAN a phonon branch is imaginary or nearly so between the wave vectors that were calculated. Either the crystal is close to a distortion or the interpolation fails, and harmonic averages can't be trusted. In a first supercell, of 60 atoms, a phonon branch came out imaginary or nearly so between the calculated wave vectors, so the run was repeated in one of 160 atoms, whose result this is. In the first supercell the gap's shifts at a fixed lattice, at 0 and 300 K, were −104 and −237 meV, with a slope of −0.595 meV/K, and may be far off.", "The vibrations are calculated without rVV10, in the cell that was relaxed with it, so this may come from the calculation and not from the crystal.", "The remaining notes are on the crystal's structure and ground state.", "Only estimates put some other structures of this formula higher, so one may still be lower. They rest partly on a stored DFT result in ABINIT's r²SCAN, shifted by a fit to the scale of our DFT code's r²SCAN+rVV10, and partly on a structure that a learned potential relaxed, and DFT didn't."]}, "run_times": {"this_calculation": ["Our DFT code, r²SCAN single point (20 atoms, 32 k-points): 15 s on 4 vCPUs (AMD EPYC).", "Our DFT code, r²SCAN DFPT permittivity and Born charges with their ground state (20 atoms, 32 k-points, 32-point k-mesh for the density and further k-points of its own for the field's response): 79 s on 16 vCPUs (AMD EPYC).", "The learned potential PET-OMAD, relaxation, and quasi-harmonic phonons in supercells (20-atom unit cell): 2.8 min on 4 vCPUs (Intel Xeon).", "Our DFT code, r²SCAN+rVV10 single point, 4 runs (20 atoms, 90 k-points): 5 to 8 s each on 16 vCPUs (AMD EPYC), summing to 25 s.", "Our DFT code, r²SCAN+rVV10 single point with band energies, 4 runs (20 atoms, 20 k-points, bands at 25 k-points): 8 to 10 s each on 16 vCPUs (AMD EPYC), summing to 34 s."]}}